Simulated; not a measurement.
{"formula": "Cs3NpO4(OH)2·3H2O", "space_group": "C2/c", "property": "lattice thermal conductivity", "of": {"temperature_K": 300}, "method": {"name": "the phonons' Boltzmann equation with three-phonon, four-phonon and isotope scattering, and wave-like tunnelling between branches, on forces from r²SCAN", "program": "The DFT code, phono3py 4.13 and FourPhonon 1.3, with our own scripts for the force constants", "known_error": "In our tests near 300 K, some in PBEsol, crystals that were too anharmonic for this method or had imaginary modes came out at 0.3 to 4 times the measured value."}, "notes": ["The crystal is taken as perfectly ordered, and any mixing of its elements on one kind of site, as in a solid solution, would usually lower the conductivity, and greatly if their masses differ widely.", "An element's sites are numbered in the order in which the structure lists them.", "Np is taken as one isotope, and the defects that radioactive decay leaves in a real crystal, which lower its conductivity, are left out.", "Wavevectors q are in the reciprocal axes of the conventional cell.", "The vibrations are calculated without spin–orbit coupling, which can shift them with such heavy atoms.", "We haven't tested the vibrations of any compound of Np, Pu, Am or Cm against measurement.", "The remaining notes are on the crystal's structure and ground state.", "Where empty 5f levels set the gap, that in r²SCAN can be far narrower than a hybrid functional's, and we haven't tested it against measurement.", "With spin–orbit coupling a gap in r²SCAN is usually too narrow, so it needn't be nearer the real one than the gap without."], "caution": "Some of these results are doubtful; see the notes after them.", "values": {"conductivity_W_per_m_K": null}, "structure": {"cell": {"a": 12.582, "b": 11.5, "c": 8.035, "beta": 92.24}, "sites": [["Cs", "4e", 0, 0.0633, 0.25], ["Cs", "8f", 0.1993, 0.4089, 0.4539], ["Np", "4c", 0.25, 0.25, 0], ["O", "4e", 0, 0.5193, 0.25], ["O", "8f", 0.0715, 0.1839, 0.5817], ["O", "8f", 0.0784, 0.3436, 0.9929], ["O", "8f", 0.186, 0.1238, 0.8817], ["O", "8f", 0.2215, 0.1797, 0.2037], ["H", "8f", 0.0139, 0.2424, 0.5647], ["H", "8f", 0.0303, 0.4275, 0.838], ["H", "8f", 0.0592, 0.385, 0.0921], ["H", "8f", 0.097, 0.186, 0.6975]], "relaxed_in": "r²SCAN", "starting_structure": "a calculated one from the Materials Project"}, "ground_state": {"method": "r²SCAN", "program": "dft", "energy_above_hull_meV_per_atom": 0, "magnetic_order": "none"}, "notes_on_the_results": {"notes": ["The conductivity isn't settled, since the calculation gives its phonons a mean width of 14.9% of their frequencies, which is too wide for the method, whose limit is 8%. That width may be the method's error, since the crystal has stiff bonds, with phonons up to 3712 cm⁻¹, and where such bonds swing, as in a molecular ion, this method can overstate four-phonon scattering. Without four-phonon scattering, whose calculated rates are unsure once they are so high, the mean width would be 5.3%. The fitted force constants give no imaginary phonon.", "The solution itself came to 1.02 W/(m K), as a mean over directions. That and the figures below may be far off, and count as no values. In our tests, crystals that were too anharmonic mostly came out at 0.4 to 0.9 times their measured conductivities, but CuI at 4 times. The force constants were fitted to the forces in 70 randomly displaced supercells, with Born charges found by perturbation theory with r²SCAN.", "By direction, the solution came to 0.79 W/(m K) along a, 0.80 along b and 1.45 along c, and its principal values are 0.76, 0.80 and 1.49. The lowest lies 12° from a.", "The heat capacity is 1.87 MJ/(m³ K). In displacements as large as classical thermal motion's, the cubic forces are 20% of the harmonic ones. The strongest bonds set that figure, which says little of a loosely held atom. Over all the modes, most of which carry little heat, the phonons' widths are on average 14.9% of their frequencies, and would be 5.3% without four-phonon scattering. Four-phonon collisions make 28% of the scattering of those that carry the heat.", "Half of the heat is carried by phonons below 27 cm⁻¹, and nine tenths below 70, in a spectrum that reaches 3712 and whose widest gap runs from 1733 to 2999. Half is carried by free paths of over 6.3 nm, in modes that hold 0.73% of the heat capacity. Half is carried by phonons that are faster than 1.4 km/s, and half by those that live longer than 4.4 ps. These medians follow whichever modes still carry the heat, so more scattering can raise them.", "By frequency, in steps of 20 cm⁻¹ from zero, the shares of the heat are 23, 54, 9, 5, 2, 1, 1 and 0%, with 5% above 160. By branch, counted from the lowest at each wavevector, the first 6 carry 25, 24, 24, 4, 2 and 1%, and the other 120 together 20%.", "These are the 8 modes with the largest shares of the heat on this mesh of 90 wavevectors, each with its number of equivalent wavevectors, its frequency, speed and lifetime, and their joint share: branch 3 at q = (1/3, 0, 0), ×2, 27 cm⁻¹, 2.7 km/s, 9.5 ps, 7.4%; branch 3 at q = (0, 1/3, 0), ×2, 28 cm⁻¹, 2.5 km/s, 6.3 ps, 4.7%; branch 3 at q = (0, 0, 1/5), ×2, 27 cm⁻¹, 3.1 km/s, 5.0 ps, 4.7%; branch 1 at q = (1/3, 0, 0), ×2, 14 cm⁻¹, 1.7 km/s, 12 ps, 3.7%; branch 2 at q = (1/3, 1/3, 0), ×4, 21 cm⁻¹, 1.5 km/s, 6.7 ps, 2.8%; branch 2 at q = (0, 0, 1/5), ×2, 12 cm⁻¹, 1.4 km/s, 12 ps, 2.5%; branch 2 at q = (1/3, 0, 0), ×2, 14 cm⁻¹, 1.6 km/s, 9.0 ps, 2.4%; branch 1 at q = (0, 0, 1/5), ×2, 12 cm⁻¹, 1.4 km/s, 13 ps, 2.4%. The modes nearest Γ also stand for the longer waves that the mesh misses, so their shares, and those of the lowest frequencies, depend on the mesh. The four-phonon rates are sampled at random, so the lifetime and share of a mode that is scattered mostly that way can be far off.", "It would be 12% higher without four-phonon scattering, the same with one isotope of each element, and the same by relaxation times, which treat every collision as resisting the flow. Tunnelling between modes gives 73% of it, or 0.74 W/(m K), which is left out of the shares of the heat above. Our own correction for the longest sound waves, which phono3py's mesh samples poorly, gives 6% of the conductivity. In grains of 100 nm, whose walls scatter every phonon, it is 0.99 W/(m K), or 97% as much. That includes 0.74 W/(m K) of tunnelling, which was calculated again with the walls' scattering added to the modes' widths. Of the heat in those grains, tunnelling aside, half is carried below 27 cm⁻¹ and nine tenths below 74, and the lowest three branches carry 70%. With tunnelling, the conductivity within such a grain is 0.75 W/(m K) along a, 0.78 along b and 1.42 along c. Tunnelling isn't calculated again for the mean values without four-phonon scattering and with one isotope of each element, but is held at 0.74 W/(m K).", "By the fitted force constants, the lowest optical mode at Γ is 40 cm⁻¹, with 46% of its kinetic energy on Np, 38% on Cs (35% on Cs2) and 16% on O; and the lowest mode of the waves that double the cell, at q = (1/2, 1/2, 0), is 25 cm⁻¹, with 59% of its kinetic energy on Cs (30% on Cs2 and 29% on Cs1), 27% on Np and 14% on O. Under 40 cm⁻¹ the fit can be off by tens of cm⁻¹, and can hide a weak instability. A mode can be low because its atoms are heavy, so these shares needn't show which atom is held most loosely.", "At 300 K its phonons are strongly damped. Heat then also shifts their frequencies, which is left out, and can change the value by a third or more. The widths and the four-phonon share may be too high, and the conductivity too low, since the crystal has stiff bonds, with phonons up to 3712 cm⁻¹, and where such bonds swing, as in a molecular ion, this method can overstate four-phonon scattering. Hydrogen's zero-point motion is large, and its effect on the force constants is left out. In our test, r²SCAN gave LiH 1.5 times its measured conductivity, and NaH 3 times a pressed pellet's.", "A separate calculation of its harmonic spectrum, by frozen waves, found no imaginary mode at its own wavevectors."]}, "run_times": {"this_property": ["Drawing of randomly displaced supercells: 6 s on 4 vCPUs (Intel Xeon).", "r²SCAN single point, 74 runs: from 60 s (126 atoms, 4 k-points) to 6.8 min (210 atoms, 2×2×2 k-mesh) on 16 vCPUs, summing to 3.2 h.", "r²SCAN DFPT permittivity and Born charges with their ground state (42 atoms, 30 k-points, 60-point k-mesh for the field's response in a reduced basis): 5.1 min on 16 vCPUs (AMD EPYC).", "phono3py and FourPhonon, phonon Boltzmann transport with three-phonon scattering and randomly sampled four-phonon processes, after a fit of force constants to given forces (42 atoms, 90 three-phonon q-points): 17 min on 16 vCPUs (AMD EPYC).", "Together these used 58 vCPU-hours."]}}